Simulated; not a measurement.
{"formula": "K2Pm2ZrS6", "space_group": "C2/m", "property": "Bader charges", "method": {"name": "r²SCAN+rVV10, with Bader's analysis of the density", "program": "our DFT code", "known_error": "In our tests on ten compounds of lanthanides with 4f in the core, our DFT code's charge on the lanthanide was 0.03 to 0.08 e higher than VASP's, and no other element's differed by more."}, "notes": ["A Bader charge is not an oxidation state: in a salt it's usually smaller, and in an alloy it also counts how the atoms share the space.", "Our own script averages the atoms' charges, and gives any maximum of the density on a bond between two like atoms of a non-metal or metalloid to those atoms.", "The remaining notes are on the crystal's structure and ground state.", "Pm is calculated as trivalent, with its 4f electrons held in the core, so their moment and levels are left out. Its PAW file is pslibrary's, regenerated with an added f projector that was set by agreement with VASP.", "The gap in r²SCAN+rVV10 is usually too narrow, but the 4f levels that are left out, above all Pr's and Tb's, can really lie inside a wide gap, and make the real one narrower still."], "structure": {"cell": {"a": 6.953, "b": 11.9, "c": 7.742, "beta": 107.79}, "sites": [["K", "4g", 0, 0.1712, 0], ["Pm", "4h", 0, 0.334, 0.5], ["Zr", "2c", 0, 0, 0.5], ["S", "4i", 0.2386, 0, 0.3006], ["S", "8j", 0.2237, 0.1557, 0.7007]], "relaxed_in": "r²SCAN+rVV10", "starting_structure": "a calculated one from the Alexandria database"}, "values": {"mean_charges_e": {"K": 0.82, "Pm": 1.94, "Zr": 2.24, "S": -1.29}, "mean_basin_volumes_Å3": {"K": 21.7, "Pm": 18.3, "Zr": 12.7, "S": 34.0}}, "ground_state": {"method": "r²SCAN+rVV10", "program": "our DFT code", "energy_above_hull_meV_per_atom": 28, "magnetic_order_without_4f_moments": "none"}, "notes_on_the_results": {"notes": ["The basins leave out 3% of the cell, where the density is under 0.001 electrons per bohr³."]}, "run_times": {"this_property": ["Our DFT code, r²SCAN+rVV10 single point with Bader charges (11 atoms, 160 k-points): 14 s on 16 vCPUs (Intel Xeon)."]}}